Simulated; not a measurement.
{"formula": "KSrB12", "space_group": "Fm-3m", "property": "plasma frequency and Fermi velocity", "method": {"name": "r²SCAN", "program": "The DFT code and BoltzTraP2 26.3.1", "known_error": "In our tests on 28 metals, its plasma frequencies missed the measured ones by 13% in the median and were mostly too high, most of all in the magnets Fe and FeSn, at 1.7 and 2.6 times the measured."}, "notes": ["BoltzTraP2 interpolated the bands from 56 irreducible k-points. The sums over the Fermi surface are at 300 K, without spin–orbit coupling. The plasma frequency is Drude's, unscreened. All electrons are taken to have one mean free path λ, which isn't calculated. Correlations that make electrons heavier are left out."], "structure": {"cell": {"a": 8.393}, "sites": [["K", "4a", 0, 0, 0], ["Sr", "4b", 0.5, 0.5, 0.5], ["B", "48g", 0.1004, 0.25, 0.25]], "relaxed_in": "r²SCAN", "starting_structure": "a calculated one from the Alexandria database"}, "values": {"plasma_frequency_eV": 3.73, "rms_fermi_velocity_1e5_m_per_s": 7.09, "resistivity_times_mean_free_path_1e-16_ohm_m2": 25.2}, "ground_state": {"method": "r²SCAN", "program": "dft", "energy_above_hull_meV_per_atom": 0, "magnetic_order": "none"}, "notes_on_the_results": {"notes": ["On their own k-mesh, these sums have 0.11 states per eV and atom at the Fermi level.", "The remaining notes are on the crystal's structure and ground state.", "The ground state's Fermi level lies about 0.9 eV below a gap of about 0.4 eV, with 1 hole between them for every 14 atoms."]}, "run_times": {"this_property": ["r²SCAN single point with band energies, 2 runs (14 atoms, 7×7×7 k-mesh): 4 s (bands at 29 k-points) and 7 s (bands at 56 k-points) on 4 vCPUs (AMD EPYC).", "r²SCAN single point with band energies (14 atoms, 7×7×7 k-mesh, bands at 320 k-points): 9 s on 16 vCPUs (Intel Xeon).", "BoltzTraP2, band interpolation and Boltzmann transport, 2 runs (14 atoms, 6 bands): 10 s (29 irreducible k-points) and 10 s (56 irreducible k-points) on 4 vCPUs (AMD EPYC).", "Together these used 4.5 vCPU-minutes."]}}